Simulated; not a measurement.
{"formula": "SrRh6SbAs3", "space_group": "P-6m2", "property": "optical response and colour of a metal", "method": {"name": "r²SCAN", "program": "dft", "known_error": "In our tests on 21 metals, its reflectance near 633 nm missed the measured one by 4 percentage points in the median, but by 19 to 28 in copper, TiN and AuAl₂, and in an earlier test by 38 in VN."}, "notes": ["The spectrum is that of independent particles, without local fields or spin–orbit coupling. The free electrons' damping isn't calculated, but taken as 0.1 eV. The transitions between bands are smeared by 0.1 eV, and their lifetimes, which would smooth peaks and dips, are left out.", "A reflectance is a flat surface's at normal incidence, and the colour is that of its mirror reflection in daylight. They and ε are means over polarisations. The film is free-standing and has that mean ε, and the sunlight is AM1.5G. The sphere is far smaller than the wavelength, and a value for a range is a mean over photon energy.", "The lowest plasmon is taken as the first energy at which ε₁ rises through zero with an ε₂ under 2, or under 5 if that zero is sharp. The strongest peak of energy loss can lie far higher. Over 8 eV ε₁ often grazes zero, so the plasmon can be many eV wide, and another zero could have counted. Its energy hasn't been tested against measurement."], "values": {"unscreened_plasma_energy_of_free_electrons_eV": 2.81, "least_unscreened_plasma_energy_over_polarisations_eV": 2.75, "polarisation_of_plasmon_and_onset": "none, as they are those of the mean ε", "lowest_plasmon_eV": 17.86, "interband_onset_eV": null, "reflectance_percent": {"450 nm": 50, "550 nm": 55, "633 nm": 51, "650 nm": 51}, "permittivity_at_633_nm": {"ε1": 5.9, "ε2": 22}, "interband_ε2": {"0.5 eV": 55, "0.75 eV": 34, "1 eV": 27, "1.25 eV": 26, "1.5 eV": 25, "2 eV": 22, "3 eV": 13, "5 eV": 7.1}, "colour_CIELAB": {"L*": 78, "a*": -4, "b*": 4, "C*": 5}, "sunlight_absorbed_by_an_opaque_piece_percent": 46, "daylight_through_a_10_nm_film_percent": 20, "width_of_hyperbolic_range_eV": 0.0, "absorption_of_a_small_sphere_in_water_um2_per_um3": {"400 to 700 nm": 15, "700 to 1350 nm": 4.8}, "mean_interband_ε2_from_800_to_2500_nm": 32}, "structure": {"cell": {"a": 7.359, "c": 3.883}, "sites": [["Sr", "1a", 0, 0, 0], ["Rh", "3j", 0.5397, 0.4603, 0], ["Rh", "3k", 0.1962, 0.8038, 0.5], ["Sb", "1c", "1/3", "2/3", 0], ["As", "3k", 0.809, 0.191, 0.5]], "relaxed_in": "r²SCAN", "starting_structure": "a calculated one from the Open Quantum Materials Database"}, "ground_state": {"method": "r²SCAN", "program": "dft", "energy_above_hull_meV_per_atom": 32, "magnetic_order": "none"}, "notes_on_the_results": {"notes": ["The free electrons' plasma energy is 2.81 eV (2.8 across c and 2.9 along c). The mean ε₁ first rises through zero at 0.42 eV, but with an ε₂ of 64 that is too damped to count as a plasmon. The lowest zero that is sharp, or has little loss, is the plasmon at 17.86 eV.", "The mean ε₂ of the transitions between bands is already over 1 at 0.3 eV, the lowest energy that is looked at, so no onset is given. A clear window, in which it stays under 1 just above the plasmon, is looked for only where the plasmon lies under 5 eV.", "The absorption of a small sphere of it in water has no strong, clear peak between 0.5 and 5 eV, but rises to 56 μm² per μm³ by 5 eV. The sphere's plasmon needs ε₁ near −3.5 and a small ε₂.", "From 6.38 eV to 7.57 eV, ε₁ is negative for one polarisation and positive for another, and that is the widest of several such stretches. But to count as hyperbolic it has to be larger in size than ε₂ in both, and no such range is 0.05 eV wide. Within that stretch it comes nearest at 7.20 eV, where ε is 0.75 + 5.9i across c and −0.85 + 5.4i along c."]}, "run_times": {"this_property": ["r²SCAN single point with independent-particle optics (11 atoms, 396 k-points, 178 bands, k·p interpolation between the k-points): 2.2 min on 4 vCPUs (AMD EPYC)."]}}